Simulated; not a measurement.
{"formula": "YSc2ZnO", "space_group": "P4/mmm", "property": "Bader charges", "method": {"name": "r²SCAN, with Bader's analysis of the density", "program": "our DFT code", "known_error": "In our tests on over 100 crystals, our DFT code's and VASP's mean charges of an element differed by 0.01 e in the median, and by about 0.3 e at most, in perchlorates, where our DFT code's match a calculation with all the electrons."}, "notes": ["A Bader charge is not an oxidation state: in a salt it's usually smaller, and in an alloy it also counts how the atoms share the space.", "Our own script averages the atoms' charges, and gives any maximum of the density on a bond between two like atoms of a non-metal or metalloid to those atoms.", "Electrons between the atoms, as in an electride, count as an atom's unless the density has a maximum there."], "structure": {"cell": {"a": 4.394, "c": 4.648}, "sites": [["Y", "1a", 0, 0, 0], ["Sc", "2e", 0, 0.5, 0.5], ["Zn", "1c", 0.5, 0.5, 0], ["O", "1b", 0, 0, 0.5]], "relaxed_in": "r²SCAN", "starting_structure": "a calculated one from the Alexandria database"}, "values": {"mean_charges_e": {"Y": 1.41, "Sc": 1.28, "Zn": -2.35, "O": -1.61}, "mean_basin_volumes_Å3": {"Y": 16.6, "Sc": 13.5, "Zn": 34.0, "O": 12.2}}, "ground_state": {"method": "r²SCAN", "program": "our DFT code", "energy_above_hull_meV_per_atom": 45, "magnetic_order": "none"}, "run_times": {"this_property": ["Our DFT code, r²SCAN single point with Bader charges (5 atoms, 972 k-points): 12 s on 4 vCPUs (AMD EPYC)."]}}